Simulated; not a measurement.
{"formula": "Ca2ZnP2", "space_group": "P2_1/c", "property": "spin–orbit splittings at the band edges", "method": {"name": "r²SCAN with spin–orbit coupling", "program": "dft", "known_error": "In our tests on 11 semiconductors with no atom heavier than tellurium, r²SCAN's split-off energies were typically 5% under the measured ones (in Carrier and Wei, arXiv:cond-mat/0403409), while its gaps are usually too narrow, and its spin splittings have had only one test against measurement (Sakano et al., arXiv:1205.3005)."}, "notes": ["The bands, and so the gap, were made self-consistent with spin–orbit coupling, with no atom moved.", "The crystal has an inversion, which with time reversal keeps every level twofold, so no band's spins are split.", "Coordinates of k are in the reciprocal axes of the conventional cell.", "The remaining notes are on the crystal's structure and ground state.", "The gap in r²SCAN is typically 20 to 30% too narrow, by our tests."], "values": {"r²SCAN_gap_without_the_coupling_eV": 1.55, "r²SCAN_gap_with_the_coupling_eV": 1.54, "valence_top_at": "Γ", "conduction_bottom_at": "near k = (0.1, 0.4, 0.06)", "valence_spin_splitting_meV": 0, "valence_spin_splitting_coefficient_α_eV_Å": 0, "conduction_spin_splitting_meV": 0, "conduction_spin_splitting_coefficient_α_eV_Å": 0}, "structure": {"cell": {"a": 8.564, "b": 7.24, "c": 7.089, "beta": 94.09}, "sites": [["Ca", "4e", 0.0855, 0.2397, 0.0157], ["Ca", "4e", 0.3433, 0.6921, 0.974], ["Zn", "4e", 0.3772, 0.0899, 0.8351], ["P", "4e", 0.1355, 0.5635, 0.2484], ["P", "4e", 0.3923, 0.1043, 0.2039]], "relaxed_in": "r²SCAN", "starting_structure": "a calculated one from the Alexandria database"}, "ground_state": {"method": "r²SCAN", "program": "dft", "energy_above_hull_meV_per_atom": 30, "magnetic_order": "none"}, "notes_on_the_results": {"notes": ["Without the coupling, the valence edge at Γ has three levels within 86 meV. With it, the second pair of levels there lies 38 meV lower than the first, and the third 100 meV lower. The closest fit to one threefold level has a split-off energy of 45 meV. That doesn't count as a value, since unrelated levels can fit so small an energy by chance.", "Without the coupling, the conduction edge isn't a threefold level that lies clear of the other bands, so it gets no split-off energy.", "The remaining notes are on the crystal's structure and ground state.", "The crystal lies 30 meV per atom above another structure of this formula, one built by analogy with a form of Ca₂CdP₂, in space group Cmc2_1."]}, "run_times": {"this_property": ["r²SCAN+SOC single point with band energies (20 atoms, 24 k-points, with a search for the band edges over many further k-points): 24 s on 16 vCPUs (AMD EPYC)."]}}